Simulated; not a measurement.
{"formula": "Hf3Ni20B6", "space_group": "Fm-3m", "property": "core-level shift in X-ray photoemission", "of": {"line": "Ni 2p", "reference": "NiAl, in space group 221"}, "method": {"name": "r²SCAN without spin–orbit coupling, with a core electron lifted to the Fermi level on one atom in a supercell of 116 atoms, and the valence electrons relaxed (ΔSCF). Our own script subtracts the reference crystal's result", "program": "VASP 6.6.1", "known_error": "In our tests on 43 lines of metals it missed the measured shifts by 0.3 eV on average, and Pd's and Pt's in intermetallics were about 0.6 too high."}, "notes": ["The sites of Ni are numbered as the structure lists them, and a value without a site is the mean over its atoms.", "A positive shift is a higher binding energy than the reference's. The initial-state part is from the level's depth in the ground state, and the screening part is positive where the hole is screened less well than in the reference. Satellites, vibrations and surfaces are left out.", "The level's depth is from the crystal's own cell, and the screening part from two runs of the supercell with the same settings, with the hole and without. There the hole's atom is a species of its own, and the others may have softer PAW files.", "The reference was calculated at its measured structure."], "structure": {"cell": {"a": 10.573}, "sites": [["Hf", "4a", 0, 0, 0], ["Hf", "8c", 0.25, 0.25, 0.25], ["Ni", "32f", 0.386, 0.386, 0.386], ["Ni", "48h", 0, 0.1724, 0.1724], ["B", "24e", 0.2671, 0, 0]], "relaxed_in": "r²SCAN", "starting_structure": "a calculated one from the Materials Project"}, "values": {"binding_energy_from_the_fermi_level_eV": 852.65, "binding_energy_shift_eV": -0.15, "initial_state_part_eV": 0.05, "screening_part_eV": -0.2, "binding_energy_from_the_fermi_level_by_site_eV": {"Ni1": 852.87, "Ni2": 852.5}, "binding_energy_shift_by_site_eV": {"Ni1": 0.07, "Ni2": -0.3}, "initial_state_part_by_site_eV": {"Ni1": 0.22, "Ni2": -0.07}, "screening_part_by_site_eV": {"Ni1": -0.16, "Ni2": -0.23}, "counted_from": "the Fermi level", "reference_counted_from": "the Fermi level"}, "ground_state": {"method": "r²SCAN", "program": "our DFT code", "energy_above_hull_meV_per_atom": 0, "magnetic_order": "none"}, "run_times": {"this_property": ["VASP, r²SCAN ground state with its core levels, 2 runs: 33 s (2 atoms, 8,788 k-points) and 16 min (29 atoms, 7×7×7 k-mesh) on 16 vCPUs.", "VASP, r²SCAN ΔSCF core-level binding energy from a ground state and a core-hole run, 3 runs: from 3.7 min (32 atoms, 4×4×4 k-mesh) to 87 min (116 atoms, 3×3×3 k-mesh) on 16 vCPUs, summing to 2.4 h.", "Together these used 43 vCPU-hours.", "Its runs, timed or not, include those on its reference."]}}